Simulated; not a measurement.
{"formula": "Rb3MnS3", "space_group": "P2_1/c", "property": "relaxed structure and formation energy", "method": {"name": "r²SCAN+rVV10", "program": "dft"}, "notes": ["A learned potential took the relaxation's first steps, and DFT finished it. No distortion of lower symmetry was looked for, except any that an order of spins or orbitals brings, so the crystal may be unstable against one.", "The hull is built from a list of measured and predicted phases of these elements, in the same method. Most of those were relaxed by a learned potential and then loosely by DFT, which in a few left the potential's cell as it was.", "In our tests the cohesive energies of 22 transition metals missed by 0.4 eV per atom on average, and a compound carries its elements' errors in proportion.", "A label such as Rb1 counts that element's sites, in the structure's order.", "The formation energy is relative to bcc Rb, antiferromagnetic δ-Mn (lower in r²SCAN+rVV10 than its usual form) and orthorhombic S₈.", "Without a U, the gap in r²SCAN+rVV10 of a compound with moments on an open d shell can be several times too narrow.", "r²SCAN+rVV10 can choose the wrong magnetic order, or give one to a crystal that really has none."], "structure": {"cell": {"a": 7.767, "b": 13.039, "c": 10.4, "beta": 127.41}, "sites": [["Rb", "4e", 0.0976, 0.1356, 0.4779], ["Rb", "4e", 0.1296, 0.0782, 0.8824], ["Rb", "4e", 0.3776, 0.6864, 0.5715], ["Mn", "4e", 0.4377, 0.0552, 0.3479], ["S", "4e", 0.1578, 0.1663, 0.1949], ["S", "4e", 0.3971, 0.6134, 0.8903], ["S", "4e", 0.3954, 0.5464, 0.2687]], "relaxed_in": "r²SCAN+rVV10", "before_relaxation": {"source": "a guess, made by putting other elements into another crystal's structure, and relaxing or resizing it with learned potentials", "space_group": "P2_1/c", "cell": {"a": 8.02, "b": 13.148, "c": 10.562, "beta": 127.49}, "sites": [["Rb", "4e", 0.1098, 0.1313, 0.4752], ["Rb", "4e", 0.1344, 0.0772, 0.8848], ["Rb", "4e", 0.3722, 0.6906, 0.5783], ["Mn", "4e", 0.4347, 0.0557, 0.3433], ["S", "4e", 0.1618, 0.167, 0.1933], ["S", "4e", 0.3897, 0.6101, 0.8916], ["S", "4e", 0.3922, 0.545, 0.2633]]}}, "values": {"formation_energy_eV_per_atom": -1.248, "energy_above_hull_meV_per_atom": 24, "cohesive_energy_eV_per_atom": 3.42, "band_gap_eV": 0.52, "gap_is_direct": false, "least_direct_gap_eV": 0.56, "density_g_per_cm3": 3.24, "volume_Å3_per_atom": 29.88, "magnetic_order": "antiferromagnetic", "kind_of_order_is_decided_in_this_method": true, "net_moment_μB_per_formula_unit": 0.0, "dimensions_of_bonding": 3, "is_polar": false, "nearest_neighbours_Å": {"Mn–S": 2.25, "Rb–S": 3.27}, "neighbours": {"Rb1": "5 S (3 at 3.27, 1 at 3.29 and 1 at 3.41 Å)", "Rb2": "6 S at 3.27 to 3.93 Å, 3 Rb (1 at 3.83, 1 at 3.86 and 1 at 3.91 Å) and 2 Mn at 3.90 and 3.92 Å", "Rb3": "7 S at 3.28 to 4.00 Å, 1 Mn at 3.56 Å and 3 Rb (1 at 3.83, 1 at 3.86 and 1 at 3.98 Å)", "Mn": "4 S at 2.25 to 2.32 Å and 1 Mn at 3.05 Å [MnS₄ tetrahedron, angles 97 to 124°]", "S1 and S3": "1 Mn at 2.25 to 2.27 Å and 7 Rb at 3.27 to 4.00 Å", "S2": "2 Mn at 2.30 and 2.32 Å (83° apart) and 4 Rb at 3.28 to 3.36 Å"}, "lowest_mixture_of_other_formulas": [{"formula": "Rb2MnS2", "space_group": "Ibam", "share_of_atoms": 0.714, "formation_energy_eV_per_atom": -1.339, "structure_is_from": "the Materials Project"}, {"formula": "Rb2S2", "space_group": "P-62m", "share_of_atoms": 0.286, "formation_energy_eV_per_atom": -1.103, "structure_is_from": "the Materials Project"}], "energy_above_that_mixture_meV_per_atom": 24}, "notes_on_the_results": {"notes": ["Through its 4 S, Mn shares an edge with 1 Mn. That count leaves out Rb.", "Another structure of this formula, one built by analogy with a form of Rb₃FeS₃, in space group Cmce, lies 3 meV per atom above the crystal, which counts as a tie, and has nearly the same volume.", "The band gap is indirect, from the zone-boundary point k = (0, 0, 0.5) to the zone-boundary point k = (0.5, 0, 0). The least direct gap lies at the zone-boundary point k = (0.5, 0, 0). Here k is in the reciprocal axes of the conventional cell."], "on_the_method": {"known_error": "On compounds with a large volume per atom in our tests, it missed measured formation enthalpies by 0.06 eV per atom and volumes by 1.7% on average. Its competing phases and elements may have used any of our builds. Put on one zero, their energies agreed within 0.13 meV per atom in nine of ten, but about one magnetic run in fifty ended in another state."}}, "run_times": {"relaxation_and_ground_state": ["The learned potential PET-OMat, first guess at the structure, which DFT may not use (28 atoms): 11 s on 4 vCPUs (AMD EPYC).", "r²SCAN+rVV10 single point, 30 runs (spin-polarised): from 15 s (28 atoms, 48 k-points, light settings) to 97 s (56 atoms, 32 k-points) on 16 vCPUs, summing to 24 min.", "r²SCAN+rVV10 relaxation, 5 runs (spin-polarised): from 1.9 min (28 atoms, 48 k-points, 11 steps) to 4.9 min (56 atoms, 36 k-points, 8 steps) on 16 vCPUs (Intel Xeon), summing to 15 min.", "r²SCAN+rVV10 single point with band energies, 2 runs (28 atoms, 48 k-points, spin-polarised): 2.0 min (bands at 30 k-points) and 3.5 min (bands at 88 k-points) on 16 vCPUs (Intel Xeon).", "Together these used 12 vCPU-hours."]}}